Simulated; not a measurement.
{"formula": "NaSr2LaTi4O12", "space_group": "P-42m", "property": "Bader charges", "method": {"name": "r²SCAN, with Bader's analysis of the density", "program": "our DFT code", "known_error": "In our tests on over 100 crystals, our DFT code's and VASP's mean charges of an element differed by 0.01 e in the median, and by about 0.3 e at most, in perchlorates, where our DFT code's match a calculation with all the electrons."}, "notes": ["A Bader charge is not an oxidation state: in a salt it's usually smaller, and in an alloy it also counts how the atoms share the space.", "Our own script averages the atoms' charges, and gives any maximum of the density on a bond between two like atoms of a non-metal or metalloid to those atoms.", "The remaining notes are on the crystal's structure and ground state.", "The gap in r²SCAN is typically 20 to 30% too narrow, by our tests."], "structure": {"cell": {"a": 5.478, "c": 7.826}, "sites": [["Na", "1a", 0, 0, 0], ["Sr", "1b", 0.5, 0.5, 0.5], ["Sr", "1c", 0, 0, 0.5], ["La", "1d", 0.5, 0.5, 0], ["Ti", "4m", 0, 0.5, 0.2479], ["O", "2e", 0.5, 0, 0], ["O", "2f", 0.5, 0, 0.5], ["O", "4n", 0.223, 0.223, 0.249], ["O", "4n", 0.2871, 0.2871, 0.7545]], "relaxed_in": "r²SCAN", "starting_structure": "a calculated one from the Materials Project"}, "values": {"mean_charges_e": {"Na": 0.9, "Sr": 1.62, "La": 2.18, "Ti": 2.34, "O": -1.31}, "mean_basin_volumes_Å3": {"Na": 8.5, "Sr": 15.3, "La": 17.3, "Ti": 6.7, "O": 12.7}}, "ground_state": {"method": "r²SCAN", "program": "our DFT code", "energy_above_hull_meV_per_atom": 14, "magnetic_order": "none"}, "run_times": {"this_property": ["Our DFT code, r²SCAN single point with Bader charges (20 atoms, 150 k-points): 72 s on 4 vCPUs (Intel Xeon)."]}}